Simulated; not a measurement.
{"material": "amorphous SiO₂/largely crystalline HfO₂ with an oxide layer of 50% Ca and 50% Pr", "family": "dipole layers between amorphous silica and largely crystalline hafnia", "design": {"dopant": "Pr", "codopant": "Ca", "share": 50}, "added_cations_1e14_per_cm2": {"Ca": 3.63, "Pr": 3.63}, "method": "Learned potentials made this structure. NEP89 quenched the two films, and PET-MAD relaxed them, and then, with every mass set to 25 u, melted the middle of the stack at 5000 K, held it at 3200 K for 4.5 ps, cooled it to 1400 K in 9 ps and then to 100 K, and relaxed it. r²SCAN in our DFT code at 500 eV (PAW, Γ point, dipole correction) then relaxed it for up to 12 steps, towards 0.12 eV/Å. Atoms tagged 0 stayed where the potentials put them, and those tagged 2 moved as one body. The undoped stacks' and crystalline oxides' values were calculated beforehand in our DFT code, with the same PAW files. A threshold shift is the vacuum step of a blank, which is the same stack with a layer of HfO₂, less this stack's. The learned potential is poor for open 4f shells, so it melted La in place of Pr, and only the DFT relaxation tells the two apart. There Pr is trivalent, with its 4f electrons held in the core, so their levels are left out of the gap.", "check_against_measurements": "This method missed its check: for six elements, differences between mean shifts were 0.32 V off, where 0.25 was allowed and predicting no change gives 0.44. That supports a large change's direction, and not its size. The other quantities are unchecked. No measured shift was compared for Ca. No measured shift was compared for Pr.", "limits": "There is no silicon channel, gate metal or fixed charge, and the layer was put at the interface by hand. The potentials have no explicit long-range electrostatics. PET-MAD's energies favour large dipoles more than r²SCAN's do, so it probably exaggerates differences between layers. The slab's free faces can set its gap. The melt's height is fixed by an assumed volume for each oxide, which the added thickness mostly repeats.", "note": "This is one small glass. Its step scatters from glass to glass by 0.6 to 1.2 V, depending on the layer, so only the mean of many is a prediction. A state's shares are as our DFT code divides it among the atoms, and another division would give other shares.", "caution": "Some of these results are doubtful; see the notes after them.", "zero_of_the_shifts": "The blank only adds HfO₂ to HfO₂, which should shift nothing, yet its vacuum step lies 0.26 ± 0.05 V from that of the stack with no layer, for an unknown cause. So the zero of these shifts is unsure by about that much, and those from the blank were mostly more negative than the measured ones.", "threshold_shift_of_all_cells_V": {"mean": -0.807, "standard_error": 0.086, "cells": 125, "mean_from_the_stack_with_no_layer": -0.549}, "r2SCAN": {"vacuum_step_hafnia_less_silica_eV": -1.222, "slab_gap_eV": 4.278, "highest_filled_state_shares": {"O": 0.95, "Si": 0.01, "Hf": 0.02, "Ca": 0.02, "Pr": 0.0}, "lowest_empty_state_shares": {"O": 0.41, "Si": 0.0, "Hf": 0.59, "Ca": 0.0, "Pr": 0.0}, "threshold_shift_V": -0.608, "largest_force_left_eV_per_angstrom": 0.259, "dopants": {"Ca": {"effective_coordination_number": 4.54, "oxygen_bond_angstrom": 2.356, "share_of_its_oxygens_on_Si": 0.79, "share_of_its_oxygens_on_Hf": 0.29}, "Pr": {"effective_coordination_number": 5.36, "oxygen_bond_angstrom": 2.416, "share_of_its_oxygens_on_Si": 0.62, "share_of_its_oxygens_on_Hf": 0.48}}, "Si_O_Si_bridges": 38, "oxygens_on_one_Si": 20, "O_O_bonds": 0}, "structure_from_the_learned_potentials": {"cell_angstrom": [10.5, 10.5, 29.0], "elements": "O O Si O O Si O O O O Si Si O Si O O Si Si Si O Si O O O Si Si O O O O Si Si O O O O Si O O O O O Si O Si Si O Si O O O O Si O O O O O O O O Si O Si Si Si O O Si O O O O O Hf O O O O O O Hf Hf Hf Hf O Hf Hf O O O O O O O Hf O Hf O O O O O O Hf O Hf Hf O O Hf O Hf O O O O O Hf Hf Hf O O Hf O O O Hf O O O Hf Hf O O Hf O O O O Hf Hf O O Ca O O O O Ca Pr O O Ca Pr Ca O Pr O Pr O O", "tags": "100111001101111001110010100101000110100000010100001100010110011111110101211221212111122111112222212112211222112221221111111122221112212212112222111111111111111111", "positions_angstrom": [[1.65, 1.372, 13.556], [4.109, 6.675, 7.463], [1.584, 4.051, 7.986], [8.726, 7.527, 11.344], [4.12, 3.922, 10.278], [2.591, 3.466, 10.526], [2.352, 7.379, 5.709], [8.678, 5.124, 7.603], [2.55, 1.986, 9.895], [8.792, 3.426, 9.721], [1.629, 8.667, 6.43], [0.944, 4.111, 16.015], [6.334, 4.54, 11.353], [1.646, 8.756, 9.624], [5.996, 5.209, 13.815], [1.655, 8.47, 8.056], [7.398, 9.168, 8.519], [6.002, 3.874, 12.882], [5.13, 10.339, 11.852], [5.512, 10.022, 15.964], [3.836, 0.393, 6.288], [2.869, 3.189, 7.518], [4.728, 2.977, 13.182], [0.127, 3.354, 7.822], [6.576, 0.757, 16.178], [7.943, 5.652, 6.239], [7.91, 9.407, 5.419], [9.932, 8.56, 14.839], [6.96, 10.434, 7.599], [0.133, 8.98, 10.103], [5.672, 6.67, 7.882], [6.789, 10.482, 5.978], [5.194, 10.15, 5.738], [2.549, 10.053, 9.858], [10.039, 2.833, 12.925], [5.534, 3.272, 6.644], [9.209, 8.956, 10.903], [0.074, 8.82, 5.942], [6.182, 8.06, 8.578], [6.534, 6.389, 6.551], [7.602, 4.289, 5.366], [2.514, 9.981, 6.036], [3.943, 3.288, 6.288], [4.787, 0.759, 10.503], [9.007, 8.393, 6.145], [6.517, 5.988, 15.129], [3.984, 0.674, 7.893], [2.973, 6.073, 6.457], [8.116, 2.613, 7.269], [3.692, 1.853, 5.534], [1.987, 3.538, 12.012], [1.672, 4.396, 9.574], [9.042, 3.619, 8.117], [3.614, 4.779, 5.634], [7.008, 1.477, 5.334], [4.802, 8.822, 11.322], [8.846, 6.849, 5.592], [3.109, 7.726, 13.04], [1.71, 4.147, 17.492], [8.65, 8.45, 7.743], [5.913, 5.393, 8.85], [3.522, 0.765, 9.474], [6.67, 0.137, 12.224], [1.118, 2.864, 13.232], [3.685, 7.656, 11.537], [5.203, 5.1, 10.324], [1.677, 3.784, 14.584], [4.512, 6.355, 11.03], [7.038, 2.917, 6.103], [8.054, 9.704, 9.908], [1.665, 5.462, 7.208], [6.83, 0.571, 17.815], [0.562, 6.011, 23.66], [9.475, 0.806, 17.974], [2.836, 4.257, 19.486], [8.202, 7.752, 21.651], [5.482, 0.757, 21.846], [1.62, 1.063, 17.729], [8.247, 2.5, 23.606], [4.109, 9.481, 20.006], [0.557, 2.511, 23.665], [5.415, 9.517, 18.414], [2.659, 7.809, 19.465], [0.163, 6.057, 18.247], [5.292, 6.235, 18.142], [0.555, 9.514, 23.666], [6.955, 4.252, 23.233], [8.114, 7.826, 19.458], [9.313, 9.447, 19.957], [4.138, 2.55, 19.981], [7.223, 7.416, 14.71], [6.884, 5.657, 19.206], [8.202, 4.25, 21.648], [8.247, 9.497, 23.612], [5.482, 4.257, 21.843], [1.704, 7.762, 23.237], [0.232, 0.759, 21.849], [2.674, 0.764, 19.479], [2.952, 7.768, 21.65], [10.418, 2.867, 16.179], [6.596, 7.859, 18.05], [8.202, 0.749, 21.653], [5.482, 7.76, 21.845], [9.396, 2.406, 20.023], [5.322, 2.465, 18.26], [0.23, 7.762, 21.85], [4.366, 2.507, 22.132], [6.953, 7.752, 23.236], [6.835, 9.578, 19.832], [7.745, 5.212, 15.855], [1.702, 0.762, 23.24], [8.252, 5.996, 23.606], [9.618, 2.506, 22.135], [6.966, 2.642, 19.319], [5.806, 2.505, 23.66], [2.998, 9.513, 23.611], [7.828, 0.816, 15.212], [1.631, 9.542, 19.44], [8.205, 4.245, 19.614], [9.226, 6.688, 15.121], [0.17, 2.4, 18.232], [4.124, 6.092, 19.885], [0.225, 5.591, 16.098], [8.19, 0.658, 19.503], [2.953, 4.26, 21.647], [3.003, 6.012, 23.601], [3.0, 2.515, 23.609], [9.62, 6.006, 22.134], [4.073, 7.952, 17.926], [5.222, 6.256, 16.074], [1.595, 5.882, 19.702], [9.616, 9.509, 22.138], [6.951, 0.752, 23.238], [2.253, 9.626, 15.413], [5.809, 6.005, 23.657], [4.37, 6.008, 22.129], [9.354, 6.108, 20.003], [0.232, 4.256, 21.849], [1.518, 7.498, 17.773], [2.373, 7.65, 10.544], [1.707, 4.259, 23.235], [4.365, 9.509, 22.136], [5.805, 9.505, 23.664], [2.953, 0.766, 21.654], [1.066, 9.589, 13.454], [4.232, 10.467, 13.211], [4.23, 0.759, 18.134], [4.439, 4.263, 18.044], [7.395, 3.062, 12.996], [7.924, 9.455, 13.83], [3.997, 8.361, 15.093], [9.326, 7.523, 17.798], [1.612, 2.625, 19.722], [8.754, 5.326, 11.534], [3.684, 1.583, 14.682], [8.581, 3.16, 14.87], [9.597, 4.253, 18.222], [8.363, 1.672, 11.417], [9.444, 10.055, 12.112], [0.497, 9.518, 17.125], [5.745, 2.197, 16.212], [9.417, 5.646, 13.588]]}, "structure_after_r2SCAN": {"cell_angstrom": [10.5, 10.5, 29.0], "elements": "O O Si O O Si O O O O Si Si O Si O O Si Si Si O Si O O O Si Si O O O O Si Si O O O O Si O O O O O Si O Si Si O Si O O O O Si O O O O O O O O Si O Si Si Si O O Si O O O O O Hf O O O O O O Hf Hf Hf Hf O Hf Hf O O O O O O O Hf O Hf O O O O O O Hf O Hf Hf O O Hf O Hf O O O O O Hf Hf Hf O O Hf O O O Hf O O O Hf Hf O O Hf O O O O Hf Hf O O Ca O O O O Ca Pr O O Ca Pr Ca O Pr O Pr O O", "tags": "100111001101111001110010100101000110100000010100001100010110011111110101211221212111122111112222212112211222112221221111111122221112212212112222111111111111111111", "positions_angstrom": [[1.833, 1.368, 13.367], [4.109, 6.675, 7.463], [1.584, 4.051, 7.986], [8.678, 7.646, 11.601], [4.194, 3.874, 10.109], [2.68, 3.45, 10.415], [2.352, 7.379, 5.709], [8.678, 5.124, 7.603], [2.547, 1.955, 9.838], [8.814, 3.396, 9.707], [1.629, 8.667, 6.43], [1.276, 4.27, 15.69], [6.422, 4.359, 11.254], [1.748, 8.622, 9.621], [6.357, 5.081, 13.666], [1.655, 8.47, 8.056], [7.398, 9.168, 8.519], [6.144, 3.714, 12.791], [5.283, 10.29, 11.766], [5.895, 10.039, 15.657], [3.836, 0.393, 6.288], [2.869, 3.189, 7.518], [4.839, 2.904, 13.117], [0.127, 3.354, 7.822], [6.944, 0.806, 15.756], [7.943, 5.652, 6.239], [7.91, 9.407, 5.419], [10.146, 8.546, 14.634], [6.96, 10.434, 7.599], [0.249, 8.544, 10.198], [5.672, 6.67, 7.882], [6.789, 10.482, 5.978], [5.194, 10.15, 5.738], [2.474, 10.024, 9.929], [10.25, 2.903, 12.786], [5.534, 3.272, 6.644], [9.316, 8.904, 10.882], [0.074, 8.82, 5.942], [6.182, 8.06, 8.578], [6.534, 6.389, 6.551], [7.602, 4.289, 5.366], [2.514, 9.981, 6.036], [3.943, 3.288, 6.288], [4.77, 0.685, 10.469], [9.007, 8.393, 6.145], [6.649, 6.019, 14.928], [3.984, 0.674, 7.893], [2.973, 6.073, 6.457], [8.116, 2.613, 7.269], [3.692, 1.853, 5.534], [2.18, 3.59, 11.905], [1.708, 4.404, 9.552], [9.042, 3.619, 8.117], [3.614, 4.779, 5.634], [7.008, 1.477, 5.334], [4.997, 8.743, 11.266], [8.846, 6.849, 5.592], [3.126, 7.795, 12.868], [2.092, 4.31, 17.15], [8.65, 8.45, 7.743], [5.913, 5.393, 8.85], [3.494, 0.702, 9.47], [6.83, 0.124, 12.027], [1.333, 2.872, 13.078], [3.851, 7.596, 11.445], [5.282, 5.018, 10.314], [2.039, 3.801, 14.342], [4.684, 6.226, 11.186], [7.038, 2.917, 6.103], [8.187, 9.642, 9.863], [1.665, 5.462, 7.208], [7.247, 0.711, 17.403], [1.067, 6.126, 23.212], [9.901, 0.939, 17.552], [3.34, 4.368, 19.063], [8.708, 7.867, 21.204], [5.987, 0.872, 21.399], [2.058, 1.228, 17.282], [8.752, 2.616, 23.158], [4.587, 9.61, 19.568], [1.062, 2.626, 23.218], [5.864, 9.614, 17.959], [3.154, 7.928, 19.05], [0.682, 6.134, 17.912], [5.814, 6.316, 17.687], [1.06, 9.629, 23.219], [7.46, 4.367, 22.785], [8.524, 7.901, 19.03], [9.788, 9.539, 19.467], [4.632, 2.638, 19.539], [7.408, 7.41, 14.51], [7.362, 5.946, 18.995], [8.708, 4.365, 21.2], [8.752, 9.612, 23.164], [5.987, 4.372, 21.395], [2.21, 7.877, 22.79], [0.737, 0.874, 21.402], [3.139, 0.898, 19.04], [3.458, 7.883, 21.203], [10.733, 3.039, 15.861], [7.057, 7.978, 17.558], [8.708, 0.864, 21.206], [5.987, 7.875, 21.397], [9.85, 2.522, 19.598], [5.785, 2.56, 17.806], [0.735, 7.877, 21.403], [4.872, 2.623, 21.684], [7.458, 7.868, 22.788], [7.3, 9.665, 19.382], [7.575, 5.399, 16.135], [2.208, 0.877, 22.793], [8.757, 6.111, 23.158], [10.123, 2.621, 21.687], [7.43, 2.805, 18.845], [6.311, 2.62, 23.212], [3.503, 9.628, 23.163], [8.212, 0.788, 14.826], [2.113, 9.68, 19.013], [8.608, 4.41, 19.188], [9.364, 6.835, 15.214], [0.599, 2.525, 17.862], [4.639, 6.198, 19.429], [0.631, 5.766, 15.767], [8.642, 0.754, 19.071], [3.458, 4.375, 21.199], [3.508, 6.127, 23.154], [3.505, 2.63, 23.161], [10.125, 6.121, 21.686], [4.536, 8.044, 17.518], [5.245, 6.388, 15.65], [2.118, 5.985, 19.343], [10.121, 9.624, 21.69], [7.456, 0.867, 22.79], [2.513, 9.78, 15.179], [6.314, 6.121, 23.209], [4.875, 6.124, 21.681], [9.874, 6.245, 19.587], [0.737, 4.372, 21.401], [1.93, 7.628, 17.434], [2.695, 7.515, 10.291], [2.212, 4.374, 22.788], [4.87, 9.624, 21.688], [6.31, 9.62, 23.216], [3.458, 0.881, 21.206], [1.305, 9.602, 13.214], [4.449, 10.391, 13.163], [4.643, 0.874, 17.655], [4.922, 4.354, 17.611], [7.554, 2.945, 12.898], [8.123, 9.362, 13.54], [4.255, 8.439, 14.82], [9.702, 7.504, 17.32], [2.092, 2.747, 19.318], [8.708, 5.373, 11.763], [3.775, 1.502, 14.668], [8.798, 3.306, 14.691], [10.014, 4.388, 17.838], [8.605, 1.68, 11.353], [9.701, 10.104, 11.935], [0.859, 9.632, 16.837], [6.114, 2.237, 15.752], [9.295, 5.444, 13.857]]}, "notes_on_the_results": {"known_limit": "Where our DFT code holds a lanthanide's 4f shell in the core, it uses pslibrary's PAW files with an added f projector. That projector was set by agreement with VASP, so a repeat in VASP isn't wholly independent. "}, "run_times": ["melt and quench of 2 cells with the learned potential PET-MAD, 64 runs (162 atoms): 2,072 to 5,404 s each on 4 vCPUs (AMD EPYC, Intel Xeon).", "r²SCAN relaxation in our DFT code, 126 runs (162 atoms): 146 to 1,388 s each on 16 vCPUs (AMD EPYC, Intel Xeon).", "HSE06 single point in our DFT code, 4 runs (162 atoms): 453 to 1,267 s each on 16 vCPUs (AMD EPYC, Intel Xeon)."]}